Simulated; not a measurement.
{"formula": "Cs2PbCoBr6", "space_group": "C2/m", "property": "orbital make-up of the electronic states", "method": {"name": "r²SCAN+U+rVV10 (U = 2.3 eV on Co), with Löwdin's projections of the states", "program": "our DFT code", "known_error": "In our tests on eleven compounds of Cr to Ni, VASP's U, which acts on other orbitals than our DFT code's, gave the d states 1 to 9 points more of the valence edge, in one made the lowest empty state another band's, and moved the d states' centre up by up to 0.4 eV and the anion's p down by up to 0.6 in the five where those were compared, while another choice of orbitals often changes a share by 10 to 60% of itself."}, "notes": ["Our DFT code projects the states on free atoms' orbitals, made orthogonal by Löwdin's method, and our own script averages over energy, so counts and shares are approximate.", "A shell's centre is the mean energy of the middle 80% of its filled states, over all its element's atoms, and its marks are the means around their 10% and 90% points. Its count includes its share of the bonds, so a formally empty shell has one too.", "Energies are from the valence-band top, and states are counted down to −12 eV, or −17 for Cs 5p, Pb 6s, Pb 6p and Br 4p. A shell may have gaps between its marks, so its centre is a mean and needn't be a level. Weight in a distant band can pull a mark far out, and the centre too.", "The U lowers the filled states of the shell that it acts on and raises the empty ones, so these figures depend on its size.", "The shares of the highest filled and the lowest empty state are means over any states that are degenerate with them. Those within 0.3 eV can differ, since a flatter band nearby can outweigh that state.", "The rest of the states lies in shells that aren't named, such as most elements' outer s, or in no orbital, as between the atoms. Most metals' empty p shells aren't projected on, so their neighbours' counts and shares take in part of that weight.", "The empty d shell of Cs isn't projected on, so the other atoms' shares take in part of that weight.", "These states are calculated without spin–orbit coupling, which would split Br 4p, Cs 5p and Pb 6p.", "The remaining notes are on the crystal's structure and ground state.", "In our tests on five chlorides and bromides, the gap in r²SCAN with a U was up to 1.5 eV too narrow.", "r²SCAN+U+rVV10 can choose the wrong magnetic order, or give one to a crystal that really has none.", "With a U, an order of the d orbitals can distort a crystal far more than it really does."], "caution": "The crystal's structure or ground state is in some doubt; see the notes after the results.", "values": {"filled_shells": {"Cs 5p": {"electrons_per_atom": 6.0, "centre_eV": -7.21, "lower_mark_eV": -7.3, "upper_mark_eV": -7.1}, "Pb 6s": {"electrons_per_atom": 2.0, "centre_eV": -6.3, "lower_mark_eV": -8.1, "upper_mark_eV": -0.2}, "Pb 6p": {"electrons_per_atom": 1.5, "centre_eV": null, "lower_mark_eV": null, "upper_mark_eV": -1.8}, "Co 3d": {"electrons_per_atom": 7.3, "centre_eV": -3.67, "lower_mark_eV": -5.1, "upper_mark_eV": -1.3}, "Br 4p": {"electrons_per_atom": 5.6, "centre_eV": -1.72, "lower_mark_eV": -3.3, "upper_mark_eV": -0.7}}, "shares_within_0.3_eV_of_the_valence_band_top_percent": {"Br 4p": 79, "Pb 6s": 17, "Co 3d": 2, "the rest": 2}, "shares_within_0.3_eV_of_the_conduction_band_bottom_percent": {"Co 3d": 94, "Br 4p": 3, "Pb 6p": 1, "the rest": 2}, "shares_of_the_highest_filled_state_percent": {"Br 4p": 81, "Pb 6s": 18, "the rest": 1}, "shares_of_the_lowest_empty_state_percent": {"Co 3d": 94, "Br 4p": 3, "Pb 6p": 1, "the rest": 2}}, "structure": {"cell": {"a": 13.145, "b": 7.625, "c": 7.029, "beta": 95.8}, "sites": [["Cs", "4i", 0.3292, 0, 0.2628], ["Pb", "2a", 0, 0, 0], ["Co", "2c", 0, 0, 0.5], ["Br", "4i", 0.1696, 0, 0.7503], ["Br", "8j", 0.0817, 0.2474, 0.3048]], "relaxed_in": "r²SCAN+U+rVV10 (U = 2.3 eV on Co)", "starting_structure": "a calculated one from the Alexandria database"}, "ground_state": {"method": "r²SCAN+U+rVV10", "program": "our DFT code", "energy_above_hull_meV_per_atom": 40, "magnetic_order": "antiferromagnetic"}, "notes_on_the_results": {"notes": ["Part of Pb 6p lies far down, among the s bands, which pull its lower mark down to −14.0 eV, and can pull its centre too, which comes out at −4.19 eV, so neither is given as a value.", "The highest energy at which Cs 5p holds most of the states is −7.00 eV, and the next band begins 1.85 eV above that.", "The remaining notes are on the crystal's structure and ground state.", "The crystal's relaxation began in space group P-3m1 with 10 atoms in the primitive cell, and didn't keep that symmetry.", "The spins lie 7.0 Å or more apart and hardly couple, so they would be paramagnetic at all but the lowest temperatures.", "The electrons with a U may settle in several states, and this is the lowest that a search found in this cell."]}, "run_times": {"this_property": ["Our DFT code, r²SCAN+U+rVV10 single point with density of states (20 atoms, 36 k-points, 288-point k-mesh for the density of states, spin-polarised): 10 min on 16 vCPUs (Intel Xeon)."]}}